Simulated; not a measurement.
{"formula": "AmZnSbO", "space_group": "P4/nmm", "property": "Mössbauer parameters", "of": {"nucleus": "121Sb"}, "method": {"name": "r²SCAN", "program": "dft", "known_error": "In our tests its isomer shifts missed 16 measured ones by 0.5 mm/s on average, and its quadrupole couplings missed 83 measured ones of various elements, three of them Sb's, by 10% in the median."}, "notes": ["The parameters are for atoms at rest. Velocities are for the γ ray of 37.13 keV. The coupling is eQVzz, for the ground level's tabulated quadrupole moment Q of −543 mb (Stone, IAEA, INDC(NDS)-0833, 2021).", "The hyperfine field rests on the calculated magnetic order, leaves out its orbital and dipolar parts, and isn't given as a value. At Sb in Pd₂MnSb it was 15% too large (Phys. Rev. C 13, OSTI 7362589).", "The isomer shift is against InSb, from the density at the nucleus by a straight line that is fitted to the measured shifts of 16 sites. In our tests that line put InSb itself at +0.47 mm/s, and not at zero. How well it ranks similar crystals hasn't been tested.", "Spin–orbit coupling is left out, which can move the gradients at and beside Am and Sb. In our tests it moved some heavy elements' by next to nothing, and Bi's in Bi₂Se₃ by over half.", "The gradients are those of the magnetic state, whose order, uneven filling of the orbitals or slight distortion can give a site a gradient or an asymmetry that the structure's symmetry forbids.", "The remaining notes are on the crystal's structure and ground state.", "Nearly all the compounds of Am from which the hull is built are copies of like elements' compounds, so a missing competing phase is likelier than usual.", "A partly filled 5f shell has several states in r²SCAN, and a calculation can end in one that is up to 0.1 eV per atom above the lowest, with another gap and another ranking of the magnetic orders. In our tests, r²SCAN's volumes for metals with moments on americium ran from 4 to 15% too large. In our tests against measurement, r²SCAN bound trivalent americium too weakly, by about 0.8 eV for each Am atom, and tetravalent by 0.4. So it can make americium divalent where it really isn't.", "The ground state's moments on americium are the spins alone, without the orbital moments that spin–orbit coupling brings. In trivalent americium, the usual kind, the orbital moment cancels the spin, so americium may really have no moment.", "DFT can miss strong correlation in the 5f bands of americium, so the real states at the Fermi level may be quite different.", "r²SCAN can give a metal moments that are too large, or that the real one lacks, and can choose the wrong order."], "caution": "The crystal's structure or ground state is in some doubt; see the notes after the results.", "structure": {"origin_choice": 2, "cell": {"a": 4.092, "c": 9.951}, "sites": [["Am", "2c", 0.25, 0.25, 0.3857], ["Zn", "2a", 0.75, 0.25, 0], ["Sb", "2c", 0.25, 0.25, 0.8219], ["O", "2b", 0.75, 0.25, 0.5]], "relaxed_in": "r²SCAN", "starting_structure": "a guess, made by putting other elements into another crystal's structure, with its cell estimated from like compounds, by learned potentials and a fit to DFT's volumes"}, "values": {"sites": {"Sb": {"isomer_shift_mm_per_s": 0.1, "quadrupole_coupling_mm_per_s": 1.74, "Vzz_1e21_V_per_m2": -3.96, "asymmetry": 0, "Vzz_axis": "along c", "contact_hyperfine_field_T": null}}}, "ground_state": {"method": "r²SCAN", "program": "dft", "energy_above_hull_meV_per_atom": 0, "magnetic_order": "ferromagnetic"}, "notes_on_the_results": {"notes": ["At Sb the calculation gives a contact hyperfine field of +7.5 T, counted as positive along the crystal's net spin moment.", "By Löwdin's projections, Sb's valence shell holds 1.67 s and 4.18 p electrons, of which the p orbital along the axis of Vzz holds 1.43 electrons, and the two across it 1.37 each on average. These counts move charge from anions to cations, so they compare only between sites with like neighbours, and to about 0.03 electron. In our tests an imbalance of under 0.2 electron followed the gradient poorly. In a few test crystals an s electron was worth about −19 mm/s of shift, and a p electron +1.", "The remaining notes are on the crystal's structure and ground state.", "Spin–orbit coupling takes the ground state's density of states at the Fermi level from 0.60 to 0.85 per eV per atom. So large a change may come from a sharp peak, and is then unreliable."]}, "run_times": {"this_property": ["r²SCAN single point with electric field gradients, 2 runs (8 atoms, spin-polarised): 48 s (1,152 k-points) and 67 s (2,352 k-points) on 16 vCPUs (Intel Xeon).", "r²SCAN single point (8 atoms, 576 k-points, spin-polarised): 2.4 min on 4 vCPUs (Intel Xeon).", "Together these used 40 vCPU-minutes."]}}